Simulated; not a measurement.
{"material": "amorphous Hf₆₇Y₁₉Zr₁₄ oxynitride with 47% N", "family": "amorphous high-κ oxides", "design": {"base": "Hf", "second": "Zr", "second_percent": 14, "third": "Y", "third_percent": 19, "fourth": null, "fourth_percent": 0, "nitrogen": 47}, "nominal_atomic_percent": {"Hf": 26.35, "N": 28.51, "O": 32.15, "Y": 7.47, "Zr": 5.51}, "method": "One cell of this glass, which learned potentials quenched from the melt and DFT then relaxed. One cell's values scatter about the glass's. Springs kept the hot anions from pairing. So fast a quench leaves more disorder than a real glass has, and the composition may really crystallise or unmix. VASP then calculated the cells in r²SCAN+rVV10 at one k-point, without spin. A cell counts as relaxed if no force is over 0.15 eV/Å. A learned potential proposes how the ions follow a strain or a field, and directions in which it slides are pinned. That can leave one cell's modulus a fifth too high. The moduli are Voigt's averages, an upper bound. Neighbours are counted within 1.32 times the cation's usual distance to its three nearest anions, and their means are over the cations. The mean bond length averages each kind of bond's median. The formation energy is from the elements' crystals and molecules, whose runs had their own cutoff and k-meshes, with no correction. The electrons' responses are plain r²SCAN's. The spectrum is of independent electrons on a finer mesh, with the empty bands raised by HSE06's shift. Tauc's line is fitted where α is 30,000 to 200,000 per cm, and no gap is given where it ends well below the cells' lowest transitions. The index is at 633 nm, from ε∞ in a finite field, with that spectrum's dispersion.", "check_against_measurements": {"summary": "Against measurements on dense films and bulk glasses of oxides and oxynitrides, this method's mean error, and its root-mean-square error in a change, were: density 1% low and 5% (45 cases); Young's modulus 18% low and 21% (29 cases); index 1% high and 3% (34 cases); dielectric constant κ 3% low and 37% (76 cases); Tauc gap 13% low and 23% (31 cases, and 1 with no value). Over amorphous materials of all sorts, they were 1% high and 2% for 50 bond lengths, and 1% high and 13% for 53 coordination numbers. No formation energy or thermal conductivity was compared.", "properties": {"density": {"bar": "met", "least_change_taken_as_resolved": "12%"}, "Young's modulus": {"bar": "missed, with an error in a change of 21% (23% among films), against a bar of 11% and 64% for predicting no change", "least_change_taken_as_resolved": "26%"}, "refractive index": {"bar": "missed, with an error in a change of 4.1% among films, against a bar of 3.5% and 19% for predicting no change", "least_change_taken_as_resolved": "7%"}, "dielectric constant κ": {"bar": "missed, with an error in a change of 37% (45% among films), against a bar of 15% and 90% for predicting no change", "least_change_taken_as_resolved": "57%"}, "Tauc gap": {"bar": "missed, with an error in a change of 23%, against a bar of 9% and 39% for predicting no change", "least_change_taken_as_resolved": "26%"}, "mean bond length": {"bar": "missed, with an error in a change of 2.7% among films, against a bar of 2% and 22% for predicting no change", "least_change_taken_as_resolved": "4%"}, "mean coordination number": {"bar": "missed, with an error in a change of 13% (15% among films), against a bar of 10% and 69% for predicting no change", "least_change_taken_as_resolved": "17%"}}}, "atoms_in_the_cell": {"Hf": 26, "N": 28, "O": 32, "Y": 8, "Zr": 5}, "density_g_per_cm3": 8.337, "youngs_modulus_gpa": 152.504, "mean_coordination": 5.974, "mean_bond_length_angstrom": 2.19, "formation_energy_ev_per_atom": -2.753, "static_dielectric_constant": 23.938, "refractive_index": 2.426, "tauc_gap_ev": 3.161, "bulk_modulus_gpa": 134.521, "shear_modulus_gpa": 58.161, "electronic_dielectric_constant": 5.513, "hse06_gap_between_levels_at_gamma_ev": 3.03, "failures": [], "structure_from_the_learned_potential": {"cubic_cell_side_angstrom": 11.027, "positions_angstrom": {"Hf": [[3.377, 8.475, 5.008], [5.774, 10.55, 5.166], [1.696, 9.136, 10.854], [2.539, 3.44, 10.269], [5.677, 2.882, 10.245], [8.382, 10.204, 2.747], [3.839, 5.307, 4.877], [8.815, 6.943, 5.506], [7.5, 10.562, 10.496], [8.071, 5.57, 10.298], [3.042, 0.803, 5.457], [5.584, 7.028, 7.237], [0.899, 6.592, 5.201], [0.083, 8.609, 2.627], [1.199, 0.508, 8.497], [5.671, 7.649, 10.386], [4.069, 9.856, 7.884], [10.811, 3.692, 1.141], [2.558, 6.423, 8.195], [7.992, 2.239, 1.498], [0.285, 6.305, 10.697], [8.696, 6.595, 2.164], [7.138, 4.438, 7.342], [4.355, 10.971, 10.814], [10.815, 0.7, 0.371], [10.455, 1.305, 3.568]], "N": [[8.91, 5.14, 6.326], [9.754, 5.51, 0.86], [3.359, 9.636, 1.045], [10.701, 10.75, 7.291], [5.661, 10.172, 9.104], [10.059, 10.17, 3.91], [0.696, 1.926, 1.986], [3.28, 2.87, 5.064], [1.709, 5.045, 4.133], [3.003, 4.458, 8.642], [3.954, 10.423, 3.969], [1.055, 7.5, 1.138], [1.215, 7.582, 9.342], [7.142, 6.663, 0.797], [4.713, 0.581, 6.614], [4.235, 7.127, 3.762], [8.823, 0.183, 0.929], [1.49, 8.395, 4.135], [10.113, 2.556, 5.055], [2.776, 10.419, 9.436], [5.207, 8.937, 6.27], [6.091, 9.456, 0.467], [0.731, 10.216, 1.465], [5.381, 5.15, 6.366], [4.207, 7.632, 8.68], [6.645, 6.227, 8.927], [2.869, 6.812, 6.179], [10.502, 7.935, 6.285]], "O": [[6.325, 1.261, 0.216], [6.738, 9.496, 3.592], [1.128, 1.768, 10.102], [10.196, 6.902, 3.773], [7.617, 10.835, 6.03], [7.444, 2.881, 6.013], [8.473, 4.052, 8.89], [7.177, 3.863, 0.255], [3.508, 1.314, 1.412], [8.25, 9.009, 9.342], [4.12, 4.636, 2.941], [4.373, 3.978, 0.245], [0.097, 10.246, 9.942], [9.73, 6.451, 9.324], [7.997, 0.481, 8.688], [6.067, 3.042, 8.346], [4.458, 6.926, 0.8], [2.339, 9.963, 6.464], [3.951, 1.915, 9.698], [8.278, 1.158, 3.286], [0.744, 5.336, 6.938], [0.494, 4.415, 9.963], [1.274, 0.574, 4.349], [6.926, 3.387, 2.877], [2.132, 1.696, 7.158], [7.525, 7.853, 6.759], [10.718, 2.736, 7.727], [9.159, 8.503, 1.862], [9.472, 3.324, 2.605], [1.789, 4.471, 1.06], [9.625, 2.494, 0.139], [7.824, 5.82, 3.832]], "Y": [[9.048, 1.398, 6.952], [5.089, 8.735, 2.298], [1.037, 3.327, 5.889], [4.17, 2.897, 7.32], [2.677, 3.089, 2.795], [10.283, 8.601, 8.492], [2.703, 6.354, 2.153], [5.832, 4.997, 1.746]], "Zr": [[8.368, 3.725, 4.446], [0.281, 9.779, 5.598], [7.198, 9.812, 7.722], [10.292, 4.585, 8.164], [2.48, 10.951, 2.397]]}}, "structure_relaxed_by_dft": {"cubic_cell_side_angstrom": 11.016, "positions_angstrom": {"Hf": [[3.382, 8.487, 5.016], [5.776, 10.581, 5.191], [1.719, 9.11, 10.857], [2.505, 3.414, 10.241], [5.621, 2.871, 10.261], [8.339, 10.221, 2.779], [3.816, 5.272, 4.889], [8.792, 6.913, 5.474], [7.536, 10.533, 10.506], [8.054, 5.595, 10.272], [3.016, 0.826, 5.47], [5.557, 7.005, 7.217], [0.895, 6.6, 5.197], [0.068, 8.622, 2.616], [1.243, 0.451, 8.451], [5.633, 7.669, 10.357], [4.069, 9.819, 7.909], [10.796, 3.66, 1.114], [2.549, 6.395, 8.183], [7.972, 2.237, 1.442], [0.329, 6.242, 10.732], [8.684, 6.604, 2.158], [7.144, 4.419, 7.321], [4.386, 10.939, 10.857], [10.817, 0.68, 0.313], [10.437, 1.318, 3.512]], "N": [[8.929, 5.103, 6.291], [9.73, 5.496, 0.861], [3.369, 9.613, 1.085], [10.665, 10.734, 7.288], [5.691, 10.076, 9.113], [10.039, 10.201, 3.909], [0.747, 1.937, 1.933], [3.275, 2.903, 5.043], [1.68, 5.051, 4.123], [3.043, 4.459, 8.657], [3.943, 10.435, 4.009], [1.04, 7.514, 1.157], [1.239, 7.536, 9.359], [7.125, 6.687, 0.792], [4.687, 0.603, 6.626], [4.234, 7.136, 3.772], [8.841, 0.215, 0.964], [1.49, 8.421, 4.133], [10.076, 2.528, 5.028], [2.819, 10.409, 9.471], [5.217, 8.949, 6.277], [6.089, 9.481, 0.497], [0.745, 10.22, 1.445], [5.369, 5.129, 6.366], [4.188, 7.635, 8.661], [6.628, 6.266, 8.911], [2.881, 6.811, 6.163], [10.477, 7.921, 6.272]], "O": [[6.347, 1.252, 0.181], [6.711, 9.486, 3.63], [1.123, 1.74, 10.034], [10.194, 6.916, 3.761], [7.617, 10.82, 6.057], [7.41, 2.863, 6.008], [8.463, 4.093, 8.871], [7.139, 3.875, 0.225], [3.566, 1.279, 1.423], [8.295, 8.979, 9.363], [4.118, 4.679, 2.952], [4.301, 3.911, 0.334], [0.135, 10.208, 9.902], [9.756, 6.432, 9.343], [7.995, 0.456, 8.698], [6.063, 3.077, 8.378], [4.435, 6.917, 0.78], [2.304, 10.013, 6.531], [3.931, 1.899, 9.682], [8.203, 1.178, 3.289], [0.783, 5.352, 6.942], [0.482, 4.356, 9.936], [1.273, 0.604, 4.317], [6.899, 3.383, 2.831], [2.109, 1.739, 7.149], [7.516, 7.806, 6.735], [10.689, 2.758, 7.677], [9.123, 8.532, 1.892], [9.465, 3.256, 2.576], [1.74, 4.57, 1.008], [9.606, 2.48, 0.093], [7.824, 5.794, 3.816]], "Y": [[9.033, 1.399, 6.97], [5.121, 8.694, 2.318], [1.01, 3.334, 5.844], [4.188, 2.88, 7.313], [2.755, 3.094, 2.706], [10.302, 8.541, 8.493], [2.689, 6.39, 2.184], [5.809, 5.015, 1.73]], "Zr": [[8.332, 3.666, 4.41], [0.24, 9.783, 5.592], [7.224, 9.757, 7.729], [10.292, 4.597, 8.146], [2.483, 10.932, 2.414]]}}, "run_times": ["melt and quench on the learned potential PET-MAD-S 1.6 (with VASP's single points, to correct its pressure), 6 runs (99 to 104 atoms): 5,415 to 11,522 s each on 4 vCPUs (AMD EPYC).", "r²SCAN+rVV10 relaxation in VASP, 6 runs (99 to 104 atoms): 284 to 836 s each on 16 vCPUs (AMD EPYC, Intel Xeon).", "r²SCAN response to a field in VASP, 4 runs (99 to 104 atoms): 2,170 to 4,994 s each on 16 vCPUs (AMD EPYC).", "r²SCAN+rVV10 force constants in VASP, 4 runs (99 to 104 atoms): 418 to 978 s each on 16 vCPUs (AMD EPYC, Intel Xeon).", "r²SCAN+rVV10 elastic constants in VASP, 6 runs (99 to 104 atoms): 851 to 1,428 s each on 16 vCPUs (AMD EPYC, Intel Xeon).", "HSE06 levels in VASP, 4 runs (99 to 104 atoms): 345 to 526 s each on 16 vCPUs (AMD EPYC).", "r²SCAN optical spectrum in VASP, 4 runs (99 to 104 atoms): 1,029 to 1,290 s each on 16 vCPUs (AMD EPYC)."]}